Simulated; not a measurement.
{"formula": "YMnF7", "space_group": "P2_1/c", "property": "magnetic ground state among collinear orders", "method": {"name": "r²SCAN+U (U = 1.7 eV on Mn)", "program": "dft", "known_error": "On oxides and halides with a U in our tests, it told rightly whether a magnet has a net moment or is an antiferromagnet in 158 of 184, missed measured ordered moments by 0.3 μB on average, and gave an order to 10 of 11 that really have none. Its competing phases and elements may have used one too. Put on one zero, their energies agreed within 0.13 meV per atom in nine of ten, but about one magnetic run in fifty ended in another state."}, "notes": ["The moments are spins alone, and a site's is that within a sphere whose radius is about 0.4 of its atom's shortest bond.", "In our tests on five chlorides and bromides, the gap in r²SCAN with a U was up to 1.5 eV too narrow. We have tested no fluoride, whose gap may be several eV too narrow."], "caution": "Some of these results are doubtful; see the notes after them.", "values": {"magnetic_order": "antiferromagnetic", "kind_of_order_is_decided_in_this_method": false, "net_moment_μB_per_formula_unit": 0.0, "site_moments_μB": {"Mn": [2.47, -2.47]}, "list_of_orders": [{"order": "the ground state's order (spins opposed in all of the Mn–Mn pairs at 5.06 Å, all at 5.14 Å and all at 5.26 Å)", "energy_meV_per_magnetic_atom": -0.7}, {"order": "spins opposed in none of the Mn–Mn pairs at 5.06 Å, half at 5.14 Å and all at 5.26 Å", "energy_meV_per_magnetic_atom": -0.6}, {"order": "spins opposed in all of the Mn–Mn pairs at 5.06 Å, half at 5.14 Å and all at 5.26 Å", "energy_meV_per_magnetic_atom": -0.5}, {"order": "spins opposed in none of the Mn–Mn pairs at 5.06 Å, all at 5.14 Å and half at 5.26 Å", "energy_meV_per_magnetic_atom": -0.5}, {"order": "parallel spins", "energy_meV_per_magnetic_atom": 0}]}, "structure": {"cell": {"a": 8.622, "b": 5.317, "c": 11.582, "beta": 117.95}, "sites": [["Y", "4e", 0.1889, 0.238, 0.2637], ["Mn", "4e", 0.2744, 0.7417, 0.043], ["F", "4e", 0.0351, 0.6061, 0.7261], ["F", "4e", 0.0385, 0.7402, 0.953], ["F", "4e", 0.2603, 0.5551, 0.1693], ["F", "4e", 0.2729, 0.0224, 0.1302], ["F", "4e", 0.2808, 0.0458, 0.4608], ["F", "4e", 0.2924, 0.5695, 0.4207], ["F", "4e", 0.4887, 0.2291, 0.3633]], "relaxed_in": "r²SCAN+U (U = 1.7 eV on Mn)", "starting_structure": "a guess, made by putting other elements into another crystal's structure, and relaxing or resizing it with learned potentials"}, "ground_state": {"method": "r²SCAN+U", "program": "dft", "energy_above_hull_meV_per_atom": 0}, "notes_on_the_results": {"notes": ["By their coarse meshes of k-points, the list's energies can be several meV off.", "The lowest orders that were compared lie within 1 meV per magnetic atom of each other, so in this method the crystal would order only below about 10 K, if at all, unless other pairs of spins couple more strongly.", "The magnetic order is undecided, since the lowest states are too close to rank with confidence. One of them has a net moment of 1.5 μB per formula unit, and the values are for another. Spins are opposed in all of the Mn–Mn pairs at 5.06 Å and in all at 5.14 Å. The spins form alternating (100) layers, 3.4 to 4.2 Å apart.", "This is the lowest state found from 14 collinear starts. The list's distances and energies, per Mn, are from rougher runs with fewer k-points, on the structure relaxed from parallel spins. With the full k-points, and relaxed only where that promised a gain, this state lies 0.7 meV per Mn below parallel spins. Relaxing this order promised next to no gain, so its structure is the one to which the parallel start relaxed. The gap depends on the order: in r²SCAN+U and on the same k-points, another state, with a net moment of 1.5 μB per formula unit, has a gap that is 0.09 eV narrower. In the rougher runs, an opposed order at −0.3 meV per Mn has a gap in r²SCAN+U that is 0.19 eV wider than parallel spins'. The list leaves out further states, from −0.4 up."]}}